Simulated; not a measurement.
{"formula": "Sc2Te3", "space_group": "P-31c", "property": "relaxed structure and formation energy", "method": {"name": "r²SCAN+rVV10", "program": "dft", "known_error": "On compounds with a large volume per atom in our tests, it missed measured formation enthalpies by 0.06 eV per atom and volumes by 1.7% on average. Its competing phases and elements may have used one too. Put on one zero, their energies agreed within 0.13 meV per atom in nine of ten, but about one magnetic run in fifty ended in another state."}, "notes": ["A learned potential took the relaxation's first steps, and DFT finished it. No distortion of lower symmetry was looked for, except any that an order of spins or orbitals brings, so the crystal may be unstable against one.", "The values with spin–orbit coupling rest on a further run, with no atom moved. All the others leave it out.", "The hull is built from a list of measured and predicted phases of these elements, in the same method. Most of those were relaxed by a learned potential and then loosely by DFT, which in a few left the potential's cell as it was.", "In our tests the cohesive energies of 22 transition metals missed by 0.4 eV per atom on average, and a compound carries its elements' errors in proportion.", "A label such as Sc1 counts that element's sites, in the structure's order.", "The formation energy is relative to hcp Sc (ferromagnetic in r²SCAN+rVV10, unlike the real metal; the moments lower that metal by about 40 meV per Sc atom) and trigonal Te.", "Its band edges weren't searched for again with spin–orbit coupling, so its gap with that may be too wide. Its two gaps alone don't show whether spin–orbit coupling has inverted the bands.", "With spin–orbit coupling a gap in r²SCAN+rVV10 is usually too narrow, unless the bands are inverted, so it needn't be nearer the real one than the gap without."], "caution": "Some of these results are doubtful; see the notes after them.", "values": {"formation_energy_eV_per_atom": -1.442, "energy_above_hull_meV_per_atom": 0, "cohesive_energy_eV_per_atom": 4.63, "band_gap_eV": 0.47, "gap_is_direct": false, "least_direct_gap_eV": 0.6, "density_g_per_cm3": 5.24, "volume_Å3_per_atom": 29.95, "magnetic_order": "none", "formation_energy_with_spin_orbit_eV_per_atom": -1.433, "band_gap_with_spin_orbit_eV": 0.17, "least_direct_gap_with_spin_orbit_eV": 0.29, "dimensions_of_bonding": 3, "is_polar": false, "nearest_neighbours_Å": {"Sc–Te": 2.89}, "neighbours": {"Sc1": "6 Te at 2.91 Å [ScTe₆ octahedron]", "Sc2": "6 Te at 2.90 Å and 2 Sc at 3.50 Å [ScTe₆ octahedron]", "Sc3": "6 Te (3 at 2.89 and 3 at 2.97 Å) and 1 Sc at 3.50 Å [ScTe₆ octahedron]", "Te": "4 Sc at 2.89 to 2.97 Å"}, "lowest_mixture_of_other_formulas": [{"formula": "Sc5Te8", "space_group": "C2/m", "share_of_atoms": 0.65, "formation_energy_eV_per_atom": -1.357, "structure_is_from": "Alexandria"}, {"formula": "Sc3Te4", "space_group": "Pbam", "share_of_atoms": 0.35, "formation_energy_eV_per_atom": -1.455, "structure_is_by_analogy": true}], "energy_above_that_mixture_meV_per_atom": -50}, "measured": ["Measured on Sc2Te3 (phase not stated): cohesive energy 4.38 eV per atom (heats of formation).", "Measured on Sc2Te3 (phase not stated): density 5.29 g/cm³.", "Measured on Sc2Te3 (hexagonal): density 5.29 g/cm³ (298 K).", "Measured on Sc2Te3 (Fddd): volume 29.41 Å³/atom (298 K, diffraction)."], "structure": {"cell": {"a": 7.139, "c": 13.571}, "sites": [["Sc", "2b", 0, 0, 0], ["Sc", "2c", "1/3", "2/3", 0.25], ["Sc", "4f", "1/3", "2/3", 0.5077], ["Te", "12i", 0.0058, 0.3346, 0.1251]], "relaxed_in": "r²SCAN+rVV10", "before_relaxation": {"source": "a calculated one from the Open Quantum Materials Database", "space_group": "P-31c", "cell": {"a": 7.15, "c": 13.631}, "sites": [["Sc", "2b", 0, 0, 0], ["Sc", "2c", "1/3", "2/3", 0.25], ["Sc", "4f", "1/3", "2/3", 0.5067], ["Te", "12i", 0.005, 0.3339, 0.1253]]}}, "notes_on_the_results": {"notes": ["With a gap as narrow as this crystal's, r²SCAN+rVV10 can put the wrong valley lowest, as it does in Ge.", "Through its 6 Te, Sc1 shares edges with 6 Sc, and corners with 6 Sc (Sc–Te–Sc 133°). Through its 6 Te, Sc2 shares faces with 2 Sc, and corners with 12 Sc (Sc–Te–Sc 131 to 133°). Through its 6 Te, Sc3 shares a face with 1 Sc, edges with 6 Sc, and corners with 3 Sc (Sc–Te–Sc 131°).", "Another structure of this formula, a measured one (COD 9008008) in space group Fddd, is level with the crystal, and has nearly the same volume.", "No moments survive from a start with parallel spins.", "The band gap is indirect, from Γ to a point near k = (0.33, 0.33, 0.47). The least direct gap lies at Γ. Here k is in the reciprocal axes of the conventional cell.", "In r²SCAN+rVV10, a gap as narrow as this crystal's is often half the real one, or less."]}, "run_times": {"relaxation_and_ground_state": ["The learned potential PET-MAD, first guess at the structure, which DFT may not use (20 atoms): 19 s on 4 vCPUs (AMD EPYC).", "r²SCAN+rVV10 single point, 3 runs (20 atoms): from 10 s (96 k-points) to 15 s (32 k-points, spin-polarised) on 16 vCPUs (AMD EPYC), summing to 38 s.", "r²SCAN+rVV10 single point (20 atoms, 32 k-points): 19 s on 4 vCPUs (AMD EPYC).", "r²SCAN+rVV10 relaxation (20 atoms, 48 k-points, 5 steps): 14 s on 16 vCPUs (AMD EPYC).", "r²SCAN+rVV10 single point with band energies, 3 runs (20 atoms, 48 k-points): from 12 s (bands at 15 k-points) to 20 s (bands at 36 k-points) on 16 vCPUs (AMD EPYC), summing to 44 s.", "r²SCAN+rVV10+SOC single point with band energies (20 atoms, 32 k-points, bands at 8 k-points): 24 s on 16 vCPUs (AMD EPYC).", "Together these used 35 vCPU-minutes."]}}